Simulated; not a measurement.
{"fragment": "PtF4", "formula": "PtF4", "covered_by": "Pt*, 20 in the cell, or 12.7 a nm²", "face": "PtSi(011)", "about": "Part of a network of reactions for the thermal atomic layer deposition of PtSi on itself. The slab was cut from the crystal at rev-vdW-DF2's lattice (a = 5.657, b = 3.626, c = 5.967 Å), and is 8.2 Å thick, with its lowest 50% of atoms held and Si outermost. In rev-vdW-DF2 it had the lowest surface energy of 37 endings of 9 low-index faces that aren't polar, each in its smallest cell, at chemical potentials midway between those of the film's equilibria with its two neighbouring solids. In rev-vdW-DF2's tests of this slab with Cl, CO and an adatom, a finer k-mesh than the energies' moved an energy of adsorption by up to 0.02 eV (1.4%), and more held layers by 0.11 eV (9.7%), where the percentages are of those energies' mean size.", "method": "Plane-wave PAW DFT in our DFT code. rev-vdW-DF2 made the structures and vibrations, from starts that learned potentials proposed, and r²SCAN+rVV10, optB88-vdW and RPBE are single points on those structures. optB88-vdW is close kin to rev-vdW-DF2, so their agreement shows little. RPBE has no dispersion, so it binds large fragments too weakly, to the slab and to each other. A star marks what is adsorbed. Energies are electronic, with no zero-point energy unless they say so. PET-MAD ran with D3 dispersion. The slab is Pt48Si48, with its lowest 48 atoms held, in a cell of 1.58 nm² by 25 Å, with a dipole correction. Its k-mesh is 2×2 shifted for structures and 2×2 shifted for energies, which are extrapolated from a Gaussian smearing of 0.2 eV. Each energy had a search for lower electronic states. rev-vdW-DF2's also tested for a magnet, and the other methods have spin only where it found one. In a bond or a structure the slab's atoms are marked (s) and the layer's (l), and z is from the slab's highest atom under the layer alone. Atoms count as bonded within 1.22 times the sum of their covalent radii plus 0.1 Å, and hollows of different stacking aren't told apart. Wavenumbers are with the slab held still, so by the reduced mass the stretch of a bond to one of its atoms is too low, by up to about half where that atom is much the lighter. The layer is held still too, so the stretch of a heavy atom's bond to one of its light atoms can be several times too low. The layer serves as the surface. Its atoms stay near their places in the lowest arrangement found in which all touch the slab, and none of the slab's moves by over about 1.8 Å. Each energy is taken against that layer alone. Whatever the equation names is added to the whole layer. Whether such a layer would form, or last at a process's temperature, isn't tested here.", "the_layer_alone_in_rev-vdW-DF2": {"copies_by_their_bonds": {"Pt to 1 Pt and 2 Si": 8, "Pt to 2 Pt and 2 Si": 4, "Pt to 1 Pt and 1 Si": 4, "Pt to 3 Pt and 2 Si": 4}, "contacts_of_bonding_length_between_copies": {"Pt–Pt": 40}, "it_rebuilds_the_face": "It moves atoms of the slab by up to about 1.8 Å."}, "known_errors": ["Against 9 binding energies of H, O and small molecules on Ru, Rh and Ir, derived from measurements, the mean absolute error was 0.33 eV (29% of the mean size) in rev-vdW-DF2, 0.49 (43%) in r²SCAN+rVV10, 0.33 (29%) in optB88-vdW and 0.29 (25%) in RPBE. In rev-vdW-DF2, all of them were too strong. RPBE's error is mostly that of NH₃ and two alkanes, which it binds too weakly or not at all. In rev-vdW-DF2, 7 differences between them of over 0.2 eV (0.61 on average) were 25% off, and 100% had the right sign. So rev-vdW-DF2 missed our pass mark (0.2 eV and 25%, with differences under 50% off and 85% right in sign). Trends between faces are barely tested. No measured case had a halogen, a precursor or a large ligand, or was on Mo or a compound.", "In all 26 whole reactions that were checked against tabulated enthalpies (of metal halides, carbonyls and RuO₄), all four methods put the way from the gaseous precursor to the film too far uphill, by a mean 1.6 to 1.9 eV a molecule (47% to 57% of the mean size). Their spread doesn't show this error, and how it's shared among the steps is unknown.", "That check is of clean faces. Among spectators only two values were checked, water's binding among O on Ru and CO's barrier to burning among O on Rh (with 0.44 of a layer, against the measured 0.5), and the mean absolute error was 0.18 eV (20% of the mean size) in rev-vdW-DF2, 0.33 (37%) in r²SCAN+rVV10, 0.18 (21%) in optB88-vdW and 0.27 (30%) in RPBE. These are too few for a pass.", "A lower arrangement may exist. A fragment that is no step's reactant has seldom had such a start.", "Of 161 random states and tops on covered faces, a search twice as long from another seed found one lower by over 0.1 eV for 29 (18%), by 1.12 eV at most, and only a higher one for 25. It found one for 1 of the 2 that had none.", "In 14 random cases with no spin in the narrower cells, VASP's r²SCAN+rVV10 gave the saddles' heights over their two ends within 0.008 eV of this program's on average (1.0% of their mean size), and 0.04 eV at worst."], "search": "The learned potential PET-MAD relaxed 112 starts, and then 96 changes to the lowest. Another learned potential relaxed the lowest again, with more starts. DFT relaxed 5 of the proposed structures.", "reaction": "PtF4(g) → PtF4*", "its_energy_eV": {"covered": {"rev-vdW-DF2": -3.81, "r²SCAN+rVV10": -4.5, "optB88-vdW": -3.9, "RPBE": -2.56, "range": "1.94 eV, 53% of their mean size (0.69 eV without RPBE)", "signs": "agree"}, "clean": {"rev-vdW-DF2": -5.53, "r²SCAN+rVV10": -6.19, "optB88-vdW": -5.65, "RPBE": -4.48}}, "rise_from_the_clean_face_eV": {"rev-vdW-DF2": 1.72, "r²SCAN+rVV10": 1.69, "optB88-vdW": 1.76, "RPBE": 1.92, "range": "0.23 eV, 13% of their mean size (0.07 eV without RPBE)", "signs": "agree"}, "in_rev-vdW-DF2": {"bonded": "Pt to 1 Pt; F to 1 Pt (×3)", "bonded_on_the_clean_face": "Pt to 1 Pt; F to 1 Si (×2)", "bonds_to_the_slab_Å": {"Pt1–Pt(l)": [2.69], "F3–Pt(l)": [2.16], "F4–Pt(l)": [2.19], "F5–Pt(l)": [2.32]}, "own_bonds_Å": {"Pt1–F2": 1.97, "Pt1–F3": 1.98, "Pt1–F4": 1.99, "Pt1–F5": 2.01}, "bader_charge_e": -1.08, "bader_charges_e": {"Pt1": 1.2, "F2": -0.57, "F3": -0.57, "F4": -0.56, "F5": -0.58}, "work_function_eV": {"the_layer_alone": 5.42, "with_it": 5.97}, "wavenumbers_cm-1": "37 52 55 113 138 161 207 214 258 276 328 464 480 502 516", "structure_Å": "Pt1 0.00 0.00 2.77; F2 -1.18 -1.57 2.74; F3 -1.61 1.15 2.72; F4 1.55 -1.16 3.22; F5 1.19 1.61 2.68; Pt(l) 0.35 -0.16 0.12; Pt(l) -2.36 2.15 0.96; Pt(l) 2.57 -1.38 1.29; Pt(l) 1.26 2.43 0.52"}, "doubts": ["Some of these results are doubtful; see the notes after them."], "notes_on_the_results": {"doubts": ["PtF4* moves distant atoms of the slab or the layer by up to 0.51 Å, so its energy may include a change of the face itself.", "In rev-vdW-DF2 1 of 5 starts of PtF4* didn't stay as they were. The lowest of those became PtF3* + F*, 0.62 eV below the given state, which may be short-lived.", "The layer itself may not last. In rev-vdW-DF2 a structure of it in which one of the slab's atoms left its site lay 0.66 eV lower, and was set aside."]}, "run_times": ["a search for a fragment's layers with the learned potential PET-MAD (128 atoms): 9,086 s on 16 vCPUs (AMD EPYC).", "anneals by molecular dynamics, and relaxations with a learned potential, and not DFT (116 atoms): 107 s on one shared H100.", "relaxations with a learned potential, and not DFT, 2 runs (116 to 121 atoms): 4 to 29 s each on one shared H100.", "rev-vdW-DF2 relaxation of a slab in our DFT code, 9 runs (116 to 121 atoms): 134 to 1,588 s each on 16 vCPUs (AMD EPYC, Intel Xeon).", "rev-vdW-DF2 single point on a slab in our DFT code, with a search for lower electronic states, 6 runs (116 to 121 atoms): 47 to 597 s each on 16 vCPUs (AMD EPYC, Intel Xeon).", "a search for a fragment's poses with the learned potential PET-MAD (121 atoms): 926 s on 16 vCPUs (Intel Xeon).", "r²SCAN+rVV10 single point on a slab in our DFT code, with a search for lower electronic states, 3 runs (116 to 121 atoms): 273 to 307 s each on 16 vCPUs (AMD EPYC, Intel Xeon).", "optB88-vdW single point on a slab in our DFT code, with a search for lower electronic states, 3 runs (116 to 121 atoms): 67 to 120 s each on 16 vCPUs (AMD EPYC, Intel Xeon).", "RPBE single point on a slab in our DFT code, with a search for lower electronic states, 3 runs (116 to 121 atoms): 40 to 73 s each on 16 vCPUs (AMD EPYC).", "rev-vdW-DF2 force constants of an adsorbate by finite differences in our DFT code (121 atoms): 1,737 s on 16 vCPUs (Intel Xeon)."]}